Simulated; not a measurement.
{"formula": "Rb3NaNp2Se6", "space_group": "C2/m", "property": "magnetic ordering temperature, exchange couplings and magnons", "method": {"name": "r²SCAN linear response, with a classical Monte Carlo", "program": "The DFT code and UppASD 6.0.2", "known_error": "Our tests had too few crystals with such spins to give its error."}, "notes": ["These values belong to the calculated collinear order, which may well not be the real one, and another order would have others.", "The spins are turned slightly, with all the electrons free to relax, and the energy is mapped on E = −Σ J e·e over pairs of unit vectors, so a positive J favours parallel spins.", "The response is on a k-mesh of 63 points, with 132 empty bands and a smearing of 0.05 eV.", "The Curie–Weiss temperature is much rougher than an ordering temperature, and can have the wrong sign where couplings compete.", "With the same couplings, quantum spins S would have mean-field and Curie–Weiss temperatures (S + 1)/S times as large as these classical ones.", "The remaining notes are on the crystal's structure and ground state.", "A partly filled 5f shell has several states in r²SCAN, and a calculation can end in one that is up to 0.1 eV per atom above the lowest, with another gap and another ranking of the magnetic orders.", "The ground state's moments on neptunium are the spins alone, without the orbital moments that spin–orbit coupling brings. The real moments on neptunium, and their order, may be quite different, or they may vanish.", "r²SCAN puts the filled 5f levels of neptunium too high and the empty ones too low, so the real gap may be much wider than r²SCAN's.", "With spin–orbit coupling a gap in r²SCAN+rVV10 is usually too narrow, so it needn't be nearer the real one than the gap without.", "r²SCAN+rVV10 can choose the wrong magnetic order, or give one to a crystal that really has none."], "caution": "Some of these results are doubtful; see the notes after them.", "structure": {"cell": {"a": 7.402, "b": 12.816, "c": 8.212, "beta": 107.31}, "sites": [["Rb", "2a", 0, 0, 0], ["Rb", "4g", 0, 0.3439, 0], ["Na", "2d", 0, 0.5, 0.5], ["Np", "4h", 0, 0.1675, 0.5], ["Se", "4i", 0.21, 0, 0.6939], ["Se", "8j", 0.2452, 0.3214, 0.6999]], "relaxed_in": "r²SCAN+rVV10", "starting_structure": "a calculated one from the Alexandria database"}, "values": {"neel_temperature_K": null}, "ground_state": {"method": "r²SCAN+rVV10", "program": "dft", "energy_above_hull_meV_per_atom": 0, "magnetic_order": "antiferromagnetic"}, "notes_on_the_results": {"notes": ["Because of the f moments of Np, none of the figures below is given as a value.", "In this calculation it is an insulator. Its spins are Np 2.99 μB, with what they induce around them. Spin–orbit coupling is left out, and the functional describes the f moments of Np badly, so what follows may be far from the truth.", "The chief couplings in meV, each with the first atom's number of such neighbours and how their spins lie: Np–Np +6.55 (2 at 4.26 Å, opposed), +5.37 (1 at 4.29 Å, opposed), −0.19 (6 at 7.40 Å, parallel), +0.02 (4 at 9.27 Å, half opposed).", "All of one atom's couplings add up to: Np −19.5 meV. In such a sum each counts as positive where it favours this order. The model fades them out between 7 and 14 Å, and each sum is of the faded ones, though the chief couplings are given whole. In the model, parallel spins lie 18 meV per spin below this order, with the structure held.", "Cooled in UppASD, the model ends in another collinear order, 18 meV per spin below this order. In that state the Np–Np pairs at 4.26 Å that are opposed in this order have a mean cosine of +1.00, and the Np–Np pairs at 4.29 Å that are opposed in this order have a mean cosine of +1.00.", "In a classical Monte Carlo (UppASD) the cooled state orders at 28 K, against 67 K in mean field. That state isn't the collinear order that was calculated. Couplings from small turns may not hold so far from the calculated order, so they suggest only that turning some spins would lower it. The Curie–Weiss temperature is +67 K for these classical spins.", "In our tests this response put near neighbours' couplings up to about 4 meV too far in favour of the order that it started from. With couplings as weak as these, that can decide whether the order is stable, and raise its temperature and its magnons' energies and speeds."]}, "run_times": {"this_property": ["r²SCAN single point (12 atoms, 45 k-points, spin-polarised, light settings): 82 s on 4 vCPUs (Intel Xeon).", "r²SCAN single point with exchange couplings (12 atoms, 63 k-points, spin-polarised): 5.4 min on 32 vCPUs (Intel Xeon).", "UppASD, classical Heisenberg Monte Carlo temperature scan with the model's ground state (2 spins and 60 couplings per cell, supercells of some thousands of spins): 35 s on 16 vCPUs (Intel Xeon).", "Together these used 3.1 vCPU-hours."]}}